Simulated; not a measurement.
{"formula": "Li2CuP2O7", "space_group": "C2/c", "property": "a calculation that gave no result", "of": {"calculation": "magnetocrystalline anisotropy", "settings": {"functional": "r2SCAN", "self-consistent": false}}, "method": {"name": "magnetocrystalline anisotropy, for the crystal as relaxed in r²SCAN+U (U = 3 eV on Cu)", "program": "dft"}, "notes": ["The remaining notes are on the crystal's structure and ground state.", "In our tests on ten oxides and oxychlorides of divalent Cu, the gap in r²SCAN with a U missed measured ones by 0.4 eV on average, and was from 1.0 too narrow to 0.4 too wide.", "r²SCAN+U can choose the wrong magnetic order, or give one to a crystal that really has none."], "caution": "The crystal's structure or ground state is in some doubt; see the notes after the results.", "structure": {"cell": {"a": 15.31, "b": 4.875, "c": 8.63, "beta": 114.61}, "sites": [["Li", "8f", 0.1887, 0.141, 0.0511], ["Cu", "4a", 0, 0, 0], ["P", "8f", 0.1013, 0.3676, 0.3135], ["O", "4e", 0, 0.532, 0.25], ["O", "8f", 0.0989, 0.1542, 0.4416], ["O", "8f", 0.1021, 0.2292, 0.1548], ["O", "8f", 0.1793, 0.424, 0.8876]], "relaxed_in": "r²SCAN+U (U = 3 eV on Cu)", "starting_structure": "a calculated one from the Materials Project"}, "ground_state": {"method": "r²SCAN+U", "program": "dft", "energy_above_hull_meV_per_atom": 0, "magnetic_order": "antiferromagnetic"}, "notes_on_the_results": {"notes": ["The anisotropy is not settled, since second variation couldn't be solved, and self-consistent runs alone aren't made for an order of so low a symmetry. The finest k-mesh has 36 points, with a smearing of 0.05 eV.", "The remaining notes are on the crystal's structure and ground state.", "Learned potentials relaxed some other structures of this formula and put them higher, and DFT didn't calculate them, so one may still be lower."]}, "run_times": {"this_calculation": ["r²SCAN single point with force-theorem magnetic anisotropy, stopped by an error (24 atoms, 36 k-points, spin-polarised): 34 s on 16 vCPUs (AMD EPYC).", "r²SCAN single point (24 atoms, 36 k-points, spin-polarised): 23 s on 16 vCPUs (AMD EPYC).", "pymatgen, Ewald sums of magnetic dipoles: 1 s on 4 vCPUs (AMD EPYC).", "Together these used 15 vCPU-minutes."]}}